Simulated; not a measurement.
{"formula": "MgCdSe2", "space_group": "R3m", "property": "point defect", "of": {"defect": "In on Cd's site"}, "method": {"name": "r²SCAN+rVV10 supercell at one k-point, searched from several starting structures in PBEsol, corrected for its size, and set against HSE06's band edges", "program": "VASP 6.6.1, with our DFT code for the band edges and the permittivity, and pydefect 0.10.1 for the correction"}, "notes": ["Charges from +1 to −1 were calculated, in a supercell of 48 atoms whose images lie 11.3 Å apart. There, at one mean-value k-point, away from Γ, VASP relaxed twelve defect structures with PBEsol, and then, with r²SCAN+rVV10, the best at each charge that the defect held. A relaxation stops, often at its first step in the second functional, once it is predicted to gain under 4 meV more in the first or 8 meV in the second, and that gain is counted. One that runs out of steps may have up to 50 meV left. The size correction (after Kumagai and Oba) uses a static permittivity of 7.9 to 8.1 by axis.", "Only the nearest neighbours are listed, so longer bonds may be left out.", "The remaining notes are on the crystal's structure and ground state.", "The gap in r²SCAN+rVV10 is typically 20 to 30% too narrow, by our tests."], "caution": "Some of these results are doubtful; see the notes after them.", "structure": {"cell": {"a": 4.256, "c": 20.802}, "sites": [["Mg", "3a", 0, 0, 0], ["Cd", "3a", 0, 0, 0.4979], ["Se", "3a", 0, 0, 0.3709], ["Se", "3a", 0, 0, 0.8768]], "relaxed_in": "r²SCAN+rVV10", "starting_structure": "a calculated one from the Alexandria database"}, "values": {"host_band_gap_eV": 2.31, "stable_charges": [1, 0], "further_charges_may_be_stable": true, "transition_levels": [{"charges": "+1/0", "above_valence_band_eV": null, "below_conduction_band_eV": null}], "formation_energy_with_fermi_level_at_valence_band_top_eV": {"+1": -1.42, "0": null, "-1": 3.53}, "formation_energy_with_fermi_level_in_mid_gap_eV": -0.27, "growth_for_these_energies": {"favours_the_defect": "most", "chemical_potentials_from_elements_at_0_K_eV": {"In": -0.38, "Cd": -0.53}, "in_equilibrium_with": ["the phases into which the crystal would decompose, in its place", "solid CdSe from the Materials Project", "solid InSe from the Materials Project"]}, "unpaired_electrons": {"+1": 0, "0": 1}}, "ground_state": {"method": "r²SCAN+rVV10", "program": "our DFT code", "energy_above_hull_meV_per_atom": 15, "magnetic_order": "none"}, "notes_on_the_results": {"notes": ["Aligned by the mean electrostatic potential, HSE06's valence-band top lies 0.30 eV below r²SCAN+rVV10's, and its conduction-band bottom 0.18 eV above r²SCAN+rVV10's, whose gap is 1.83 eV with the supercell's settings. Unless it is said below, a deep level stays put while those edges move, so its depth changes by that edge's shift.", "It isn't known whether the defect can turn negative.", "At a charge of +1, it has 4 Se at 2.58 to 2.60 Å, where Cd had 4 Se at 2.64 Å. At a charge of 0 the defect has the localised electron. 35% of its orbital is on one In, with 49% in all on four Se nearby. The In's 4 bonds to Se, of 2.58 to 2.60 Å, lengthen by between 0.16 and 0.19 Å.", "At a charge of −1 it or the atoms near it can rearrange, but the best such structure that was found misses being stable by 0.45 eV where it comes nearest: it has 4 Se at 2.83 to 3.16 Å, 1 Mg at 3.34 Å and 1 Cd at 3.44 Å, where Cd had 4 Se at 2.64 Å, and lies 1.0 Å off the site.", "These energies put the crystal 15 meV per atom above its competing phases of other formulas, which is within the functional's error, so it is taken as level with them, which narrows the chemical potentials' range or fixes them.", "These further numbers aren't settled. The distortion that traps the electron costs 0.56 eV, so that its light would peak at 1.64 eV.", "At a charge of 0 the electron is loosely trapped. In our tests such ones came out up to 1.1 eV deeper than in HSE06, so that charge's energy and levels aren't settled.", "These numbers aren't settled, and are only for information. With the Fermi level at the valence-band top, the formation energy came out at 0.78 eV at a charge of 0. A localised carrier's energy is from an orbital of the distorted cell without it, and moves with its band edge from r²SCAN to HSE06. Counted from the valence-band top, the runs put the level (+1/0) at 2.20 eV.", "With the Fermi level less than 1.42 eV above the valence-band top its energy is below zero, so it would form until it had pushed the Fermi level back.", "Another form of this crystal is 1 meV per atom lower, so this one may be unstable to a distortion that this supercell can't hold."], "on_the_method": {"known_error": "Twenty donors' levels were 0.15 eV from measured ones on average, but the seven deeper than 0.1 eV were 0.4 off and the worst 1.4; formation energies were 0.5 eV off for Schottky and Frenkel pairs, nearly all in halides, and a like calculation of neutral oxygen vacancies was 0.8 eV off."}}, "run_times": {"this_property": ["Our DFT code, r²SCAN single point, 2 runs (4 atoms): 6 s (108 k-points) and 9 s (392 k-points) on 4 vCPUs (AMD EPYC).", "Our DFT code, r²SCAN single point with band energies, 3 runs (4 atoms): from 6 s (108 k-points, bands at 3 k-points) to 9 s (108 k-points, bands at 68 k-points) on 4 vCPUs, summing to 21 s.", "Our DFT code, HSE06 single point (4 atoms, 108 k-points): 11 s on 16 vCPUs (Intel Xeon).", "Our DFT code, r²SCAN DFPT Γ-point phonons, permittivity and Born charges with their ground state (4 atoms, 196 k-points, further k-points of its own for the field's response): 69 s on 4 vCPUs (Intel Xeon).", "pydefect, finite-size charge corrections, 16 runs: 1 to 3 s each on 4 vCPUs (AMD EPYC), summing to 28 s.", "Its runs, timed or not, include those on the perfect crystal, and any on an element, but not those behind its hull of competing phases."]}}